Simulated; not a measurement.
{"formula": "W0.5Au0.5", "space_group": "Im-3m", "property": "random alloy", "of": {"alloy": "W1-xAux", "x": 0.5}, "method": {"name": "r²SCAN on a special quasirandom cell of 60 atoms, at 0 K and without the entropy of mixing", "program": "The DFT code, and icet 4.0 for the arrangement", "known_error": "In our tests on six alloys of two metals, the mixing energy missed the measured or fitted one by 17 meV per atom on average, and by 48 in Cu–Au."}, "notes": ["Neither end member was found to have moments, and the cell was calculated without spin.", "The distances are means over each shared site's 8 nearest atoms in the structure that is given, and leave out any bond that the cell has formed since.", "The formation energy is relative to bcc W and fcc Au.", "Our list of phases has no other structure of this formula, so none was compared."], "caution": "Some of these results are doubtful; see the notes after them.", "structure": {"cell": {"a": 3.244}, "sites": [[{"W": 0.5, "Au": 0.5}, "2a", 0, 0, 0]], "relaxed_in": "r²SCAN", "starting_structure": "one between the relaxed W and Au, both begun in the structure of W, which is a measured one from the Crystallography Open Database"}, "values": {"mixing_energy_meV_per_atom": 428.8, "interaction_parameter_eV_per_shared_site": 1.715, "formation_energy_eV_per_atom": 0.438, "density_g_per_cm3": 18.84, "volume_Å3_per_atom": 16.78, "volume_above_vegards_law_percent": 1.9, "mean_lengths_of_the_given_structures_bonds_Å": {"W–W": 2.74, "W–Au": 2.87, "Au–Au": 2.87}}, "ground_state": {"method": "r²SCAN", "program": "dft", "energy_above_hull_meV_per_atom": 438}, "notes_on_the_results": {"notes": ["The cell didn't keep the structure that is given, since its atoms lie 0.37 Å (rms) from their sites and it was strained by 9%, so its values are those of a distorted form.", "Among measured and predicted phases the hull is of Au in its lowest form and W in its lowest form, and lies 9 meV per atom below the end members in this structure, from which the mixing energy is taken.", "The mixing energy takes the end members on their usual meshes, and would be 428.7 meV per atom with them on the cell's own k-points. In our tests on small cells of metals, the k-points left errors of up to 4 meV per atom in the mixing energy.", "The structure is the supercell's average, in W's symmetry, and the atoms lie up to 0.78 Å from its sites. A learned potential took the relaxation's first steps, and DFT finished it."]}, "run_times": {"this_property": ["r²SCAN single point, 9 runs (1 atom): from 1 s (9×9×9 k-mesh, spin-polarised) to 43 s (6,000 k-points) on 4 vCPUs, summing to 72 s.", "r²SCAN single point (60 atoms, 100 k-points): 16 min on 16 vCPUs (AMD EPYC).", "r²SCAN relaxation, 6 runs (1 atom): from 3 s (13×13×13 k-mesh, 4 steps) to 20 s (24×24×24 k-mesh, 4 steps) on 4 vCPUs, summing to 51 s.", "r²SCAN relaxation (60 atoms, 48 k-points, 6 steps): 33 min on 16 vCPUs (AMD EPYC).", "r²SCAN single point with band energies, 2 runs (1 atom, 14×14×14 k-mesh): 2 s (bands at 413 k-points) and 2 s (bands at 376 k-points) on 4 vCPUs (AMD EPYC).", "r²SCAN single point with density of states (1 atom, 21×21×21 k-mesh): 2 s on 4 vCPUs (Intel Xeon 6975P-C).", "r²SCAN+SOC single point with density of states (1 atom, 21×21×21 k-mesh): 7 s on 4 vCPUs (AMD EPYC 9R45).", "The learned potential PET-MAD, first guess at the structure, which DFT may not use (1 atom): 11 s on 4 vCPUs (AMD EPYC).", "The learned potential PET-MAD, relaxations of the shaken end members, with the choice of their supercell (60 atoms): 39 s on 4 vCPUs (AMD EPYC).", "icet and the learned potential PET-MAD, search for a special quasirandom structure, and its relaxation to start DFT from (60 atoms): 2.0 min on 4 vCPUs (AMD EPYC).", "r²SCAN relaxation, unconverged (60 atoms, 48 k-points, 6 steps): 58 min on 16 vCPUs (AMD EPYC).", "Together these used 29 vCPU-hours.", "Of these, the runs added for a random alloy's supercell used 29 vCPU-hours.", "Its runs, timed or not, include those on its pure end members."]}}